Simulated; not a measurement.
{"formula": "CaYAl3O7", "space_group": "Cmm2", "property": "effective masses", "method": {"name": "r²SCAN without spin–orbit coupling or phonons, as the bare bands' conductivity masses, averaged over each edge's carriers at 300 K", "program": "The DFT code and BoltzTraP2 26.3.1", "known_error": "We have no test on bands as narrow as its holes', whose masses depend strongly on the functional, and whose real carriers often hop as small polarons, while in our tests the electrons' masses of 12 semiconductors were 8% off HSE06's."}, "notes": ["A carrier's mass is the harmonic mean over directions.", "The distance to the next band is the least at one k-point, among the states within 0.1 eV of the edge.", "Values are capped at 50 mₑ. A heavier mass is only rough, and the interpolation's noise can make it far too light.", "Coordinates of k are in the reciprocal axes of the conventional cell.", "The remaining notes are on the crystal's structure and ground state.", "The gap in r²SCAN is typically 20 to 30% too narrow, by our tests."], "structure": {"cell": {"a": 10.866, "b": 10.878, "c": 5.042}, "sites": [["Ca", "4e", 0, 0.1599, 0], ["Y", "4d", 0.3391, 0, 0.0316], ["Al", "4c", 0.25, 0.25, 0.516], ["Al", "4d", 0.146, 0, 0.4729], ["Al", "4e", 0, 0.3562, 0.5596], ["O", "2a", 0, 0, 0.3347], ["O", "2b", 0, 0.5, 0.7177], ["O", "4d", 0.1529, 0, 0.8146], ["O", "4e", 0, 0.3688, 0.2163], ["O", "8f", 0.1248, 0.2863, 0.7169], ["O", "8f", 0.2214, 0.1225, 0.3118]], "relaxed_in": "r²SCAN", "starting_structure": "a calculated one from the Alexandria database"}, "values": {"electron_mass_mₑ": 0.51, "electron_masses_by_direction_mₑ": {"along b": 0.49, "along a": 0.49, "along c": 0.56}, "electron_density_of_states_mass_mₑ": 0.5, "effective_density_of_conduction_states_at_300_K_per_cm3": 8.9e+18, "conduction_bottom_at": "Γ", "distance_to_the_next_conduction_band_eV": 0.91, "hole_mass_mₑ": 6.5, "hole_masses_by_direction_mₑ": {"along c": 2.9, "along b": 9.0, "along a": "over 50"}, "hole_density_of_states_mass_mₑ": 8.3, "effective_density_of_valence_states_at_300_K_per_cm3": 6e+20, "valence_top_at": "zone-boundary point k = (0, 1, 0.5)", "distance_to_the_next_valence_band_eV": 0.0}, "ground_state": {"method": "r²SCAN", "program": "dft", "energy_above_hull_meV_per_atom": 34, "magnetic_order": "none"}, "notes_on_the_results": {"notes": ["Holes, whose edge lies at the zone-boundary point k = (0, 1, 0.5): 2.89 mₑ along c, 9.01 along b and 170 along a, with a harmonic mean of 6.49. Their density-of-states mass, with all bands and valleys, is 8.31 mₑ. At the edge's own wavevector, the next band lies 0.10 eV lower. Among the states within 0.1 eV of the edge, that vertical distance falls to zero."]}, "run_times": {"this_property": ["r²SCAN single point with band energies, 5 runs (24 atoms, 45 k-points): from 23 s (bands at 39 k-points) to 32 s (bands at 201 k-points) on 16 vCPUs, summing to 2.3 min.", "r²SCAN single point with band energies (24 atoms, 45 k-points, bands at 4 k-points): 17 s on 4 vCPUs (AMD EPYC).", "BoltzTraP2, band interpolation and Boltzmann transport (24 atoms, 7 bands, 296 irreducible k-points): 16 s on 4 vCPUs (AMD EPYC).", "Together these used 39 vCPU-minutes."]}}